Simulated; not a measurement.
{"formula": "NiIrO4", "space_group": "I4_1md", "property": "surface energy and work function", "of": {"face": "(1 0 1)", "terminations": ["half a plane of Ni, with O at 0.81 Å beneath it as cut", "half a plane of Ni, with O at 0.89 Å beneath it as cut"]}, "method": {"name": "r²SCAN on a slab", "program": "dft", "known_error": "In our r²SCAN tests on four faces of Fe and Ni, work functions were 0.25 to 1.0 eV too low, and Fe's mean surface energy matched measurement; other magnets' are untested."}, "notes": ["The slab was started in the crystal's magnetic order, and no other was tried at the face.", "The surface stress is rough: in our test on one face of a metal, it went from 0.8 to 1.9 N/m with the mesh and the thickness.", "The moments are sizes, for each element's outermost atoms, however deep those lie. Each is within a sphere whose radius is about 0.4 of its atom's shortest bond, so a change in that bond at the face changes the value by that alone.", "The cut leaves half of one plane on each side, and a face that ends in a whole plane can have very different values.", "The cut breaks 14.7 Ni–O (1.88 to 2.00 Å) and 3.7 Ir–O (1.96 Å) bonds per nm², for the two new faces together.", "The slab's two sides differ, so its energy and stress are their means, and any pair of numbers is in the order of the terminations.", "The slab's atoms weren't shaken in DFT, so any distortion that orders the orbitals at the face may have been missed. In our tests with a U on six faces whose ions have a choice of orbitals, shaking lowered two surface energies, by 12 and 23%.", "The slab is bare and stoichiometric. A learned potential (PET-OMat) chose its cut and starting positions, from which r²SCAN relaxed it, with its middle held. A reconstruction may have been missed, and no other thickness was tried.", "The values leave out spin–orbit coupling.", "The remaining notes are on the crystal's structure and ground state.", "Without a U, r²SCAN can turn an insulating oxide or halide with moments into a metal.", "r²SCAN can give a metal moments that are too large, or that the real one lacks, and can choose the wrong order."], "caution": "Some of these results are doubtful; see the notes after them.", "values": {"mean_surface_energy_J_per_m2": 1.62, "work_function_eV": [5.64, 4.84], "mean_tensile_surface_stress_averaged_over_directions_N_per_m": -0.5, "outer_atoms_move_out_from_slab_middle_A": [{"Ni": -0.31}, {"Ni": -0.39}], "moment_within_spheres_of_topmost_atoms_μB": [{"Ni": 1.36}, {"Ni": 1.39}], "their_moment_within_spheres_in_the_crystal_μB": [{"Ni": 1.07}, {"Ni": 1.07}]}, "structure": {"cell": {"a": 6.229, "c": 6.12}, "sites": [["Ni", "4a", 0, 0, 0], ["Ir", "4a", 0, 0, 0.4902], ["O", "8b", 0, 0.1975, 0.2453], ["O", "8b", 0, 0.1951, 0.741]], "relaxed_in": "r²SCAN", "starting_structure": "a calculated one from the Alexandria database", "slab": {"atoms": 72, "thickness_A": 13.1, "surface_cell": {"a": 5.36, "b": 10.31, "gamma": 100.5}}}, "ground_state": {"method": "r²SCAN", "program": "dft", "energy_above_hull_meV_per_atom": 0, "magnetic_order": "ferromagnetic"}, "notes_on_the_results": {"notes": ["In r²SCAN+U (U = 2.4 eV on Ni) the crystal is a metal. Here it's relaxed and cut without the U, which our slabs keep only for closed shells, or for magnets with a clear gap. The slab's d or f electrons may still have settled in other orbitals than the crystal's, which isn't checked directly.", "Another cut of this face gives 1.52 J/m², as the mean of its two sides."]}, "run_times": {"this_property": ["The learned potential PET-OMat, first guess at the structure, which DFT may not use (12 atoms): 10 s on 4 vCPUs (Intel Xeon).", "The learned potential PET-OMat, screening and relaxations of candidate slabs, 3 runs (at most 96 atoms): from 66 s (1 face) to 9.2 min (13 faces) on 16 vCPUs, summing to 14 min.", "r²SCAN relaxation in a fixed cell, 4 runs (spin-polarised, cell with vacuum): from 1.7 min (36 atoms, 49 k-points, 7 steps) to 5.2 min (72 atoms, 28 k-points, 7 steps) on 16 vCPUs, summing to 17 min.", "r²SCAN single point, 8 runs (spin-polarised): from 51 s (12 atoms, 1,815 k-points) to 9.2 min (24 atoms, 990 k-points) on 16 vCPUs, summing to 30 min.", "Together these used 16 vCPU-hours.", "These runs were for 4 cuts of its faces together."]}}